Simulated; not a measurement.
{"material": "amorphous Tb₂Ti₂O₇ on GaN", "family": "amorphous insulators on GaN and silicon carbide", "design": {"channel": "GaN", "host": "Tb", "guest": "Ti", "share": 0.5, "nitrogen": 0}, "what": "one cell of amorphous Tb₂Ti₂O₇", "formula": "Tb18Ti18O63", "method": "Quenched from the melt with the learned potential PET-MAD, which also gave the vibrations, and relaxed with its cell in r²SCAN (our DFT code). The gap with vibrations is from one snapshot, so its difference from the gap at rest is noisy. A gap is at Γ. It passes over one filled level for every 20 anions, and up to as many empty ones that are spread over fewer than ten atoms. The optical permittivity is from r²SCAN in VASP.", "check_against_measurements": {"summary": "Barriers for holes were compared with 18 photoemission values from three groups, mostly of simple oxides on GaN. A change of insulator within one group's values was 0.63 eV off, against 1.03 eV for predicting no change, but among the metal oxides alone it was hardly better than predicting no change. Barriers for electrons failed the same check (1.6 eV off, no better than no change), and oxynitrides, the interface's own dipole and the other properties are unchecked.", "properties": {"barrier for holes": {"bar": "missed, with an error in a change of 0.63 eV, where 0.5 was allowed and predicting no change gives 1.03", "least_change_taken_as_resolved": "0.65 eV"}}, "failed": {"barrier for electrons": "an error in a change of 1.63 eV, against a bar of 0.50 and 1.60 for predicting no change"}}, "known_limit": "Against 12 measured cases on GaN and SiC, ten of this method's conduction edges were within about 0.8 eV, as often high as low. MgO's was about 3 eV too low, and that of an oxide of Al and Ti 1.5 eV too high. So a change in the barrier for electrons between insulators was no better than predicting none. Where our DFT code holds a lanthanide's 4f shell in the core, it uses pslibrary's PAW files with an added f projector. That projector was set by agreement with VASP, so a repeat in VASP isn't wholly independent.", "caveats": ["The learned potential treated Tb as Y. DFT has Tb with its 4f shell in the core, so the edges leave out any 4f levels.", "By our own rule, a cell is partly crystallised if its cations' strongest Bragg peak is over half a perfect crystal's. Glassy ones have 0.15 to 0.4 of it, and some lie between.", "The hybrid's gaps of these glasses can miss those of real films by about 2 eV either way. Silica's is 9.9 eV against a measured 8.9 (Afanas'ev and Stesmans, 2000), and MgO's barriers on GaN are 2.3 eV for holes and 0.1 for electrons, against a measured 1.2 and 2.8 (Supardan and colleagues, 2019)."], "quench_ps": 13.8, "partly_crystallised": false, "density_g_cm3": 5.775, "optical_permittivity_zz": 4.204, "gap_ev": {"r2scan": 3.569, "hse06": 4.789, "dielectric_dependent_pbe0": 5.439, "dielectric_dependent_pbe0_with_vibrations": 5.556}, "cations": {"Tb": {"anions_around": 6.778, "median_bond_angstrom": 2.316}, "Ti": {"anions_around": 5.056, "median_bond_angstrom": 1.879}}, "largest_force_left_ev_angstrom": 0.05, "structure_from_learned_potential": {"lattice_angstrom": [[11.05, 0.0, 0.0], [0.0, 11.05, 0.0], [0.0, 0.0, 11.05]], "sites_fractional": [["Ti", 0.5713, 0.5059, 0.8313], ["Ti", 0.6053, 0.0095, 0.7923], ["O", 0.9728, 0.1385, 0.6618], ["Tb", 0.8015, 0.1147, 0.5444], ["Tb", 0.3513, 0.376, 0.5989], ["O", 0.5081, 0.1589, 0.2861], ["Ti", 0.1151, 0.1423, 0.3043], ["Tb", 0.8078, 0.8122, 0.6935], ["O", 0.6354, 0.1056, 0.9168], ["O", 0.9596, 0.5296, 0.3777], ["Ti", 0.6645, 0.812, 0.014], ["O", 0.4735, 0.6689, 0.8061], ["O", 0.2588, 0.504, 0.4831], ["Tb", 0.0846, 0.6037, 0.5163], ["O", 0.9854, 0.851, 0.7675], ["O", 0.0256, 0.2782, 0.2551], ["O", 0.2297, 0.4555, 0.24], ["Ti", 0.9716, 0.9224, 0.3959], ["O", 0.2623, 0.1959, 0.335], ["O", 0.1067, 0.0649, 0.1577], ["Tb", 0.7439, 0.2755, 0.944], ["Ti", 0.3455, 0.082, 0.733], ["O", 0.7629, 0.1921, 0.1312], ["O", 0.4125, 0.7303, 0.5844], ["O", 0.2705, 0.716, 0.3652], ["O", 0.382, 0.6374, 0.1797], ["O", 0.3861, 0.0071, 0.1048], ["O", 0.734, 0.6685, 0.0719], ["Tb", 0.8536, 0.4928, 0.719], ["O", 0.7273, 0.3547, 0.6412], ["Ti", 0.8206, 0.6063, 0.405], ["O", 0.2983, 0.1798, 0.6133], ["Tb", 0.3676, 0.8417, 0.2148], ["O", 0.5099, 0.4892, 0.649], ["Tb", 0.0999, 0.4053, 0.1039], ["Ti", 0.2947, 0.8196, 0.4958], ["Ti", 0.6413, 0.3803, 0.5112], ["Ti", 0.0542, 0.7528, 0.1601], ["O", 0.2507, 0.7607, 0.8323], ["Tb", 0.5792, 0.6102, 0.2057], ["O", 0.7219, 0.4816, 0.9121], ["O", 0.7441, 0.2795, 0.4236], ["Ti", 0.5726, 0.6395, 0.6097], ["Ti", 0.8498, 0.5589, 0.0154], ["Tb", 0.2431, 0.0987, 0.0078], ["Ti", 0.3826, 0.8004, 0.7476], ["O", 0.8972, 0.0405, 0.314], ["O", 0.313, 0.4023, 0.7947], ["O", 0.5071, 0.0831, 0.6692], ["O", 0.2015, 0.7746, 0.0877], ["O", 0.887, 0.4037, 0.0651], ["O", 0.4997, 0.2942, 0.5012], ["O", 0.9154, 0.6139, 0.8742], ["O", 0.5567, 0.3407, 0.8305], ["O", 0.0415, 0.7927, 0.316], ["O", 0.5124, 0.7746, 0.0554], ["Ti", 0.1592, 0.438, 0.8252], ["Tb", 0.4537, 0.1006, 0.4624], ["O", 0.1726, 0.065, 0.8163], ["O", 0.4481, 0.9284, 0.8261], ["Ti", 0.3206, 0.5553, 0.3253], ["O", 0.5492, 0.7812, 0.3104], ["O", 0.6486, 0.0098, 0.4372], ["O", 0.1042, 0.3037, 0.9062], ["O", 0.8857, 0.638, 0.5729], ["O", 0.1716, 0.545, 0.9489], ["O", 0.4688, 0.4769, 0.3214], ["O", 0.6841, 0.8534, 0.8566], ["O", 0.1372, 0.7929, 0.5499], ["O", 0.8893, 0.3185, 0.8102], ["O", 0.6471, 0.7911, 0.5611], ["O", 0.7439, 0.5154, 0.2752], ["O", 0.6862, 0.6204, 0.7292], ["O", 0.9676, 0.8461, 0.0579], ["O", 0.3836, 0.1691, 0.8762], ["O", 0.6646, 0.5562, 0.4882], ["O", 0.0739, 0.4908, 0.6916], ["Tb", 0.3502, 0.6523, 0.9813], ["Tb", 0.0648, 0.7452, 0.9007], ["O", 0.8031, 0.7696, 0.3582], ["O", 0.7105, 0.9349, 0.1112], ["O", 0.3556, 0.9358, 0.3963], ["O", 0.9983, 0.604, 0.1085], ["Tb", 0.8928, 0.0323, 0.1101], ["O", 0.897, 0.9258, 0.5409], ["Tb", 0.575, 0.0899, 0.1207], ["Tb", 0.8325, 0.3327, 0.2553], ["Ti", 0.9948, 0.1943, 0.8181], ["Tb", 0.0903, 0.9707, 0.6514], ["O", 0.9135, 0.1196, 0.9342], ["O", 0.5281, 0.283, 0.068], ["O", 0.4722, 0.4974, 0.9713], ["O", 0.097, 0.0271, 0.4366], ["Tb", 0.3958, 0.306, 0.2333], ["O", 0.737, 0.0109, 0.6947], ["O", 0.3002, 0.9313, 0.6434], ["Ti", 0.4275, 0.3182, 0.9429], ["Ti", 0.662, 0.8511, 0.4076], ["O", 0.2875, 0.2952, 0.0597]]}, "structure_after_r2scan": {"lattice_angstrom": [[10.898, 0.117, -0.193], [0.117, 11.232, 0.317], [-0.193, 0.317, 11.125]], "sites_fractional": [["Ti", 0.5574, 0.5182, 0.8307], ["Ti", 0.6092, 0.004, 0.7949], ["O", 0.9673, 0.1293, 0.6662], ["Tb", 0.7961, 0.1047, 0.5446], ["Tb", 0.3711, 0.3703, 0.6036], ["O", 0.518, 0.1551, 0.2755], ["Ti", 0.132, 0.1574, 0.3134], ["Tb", 0.7991, 0.8039, 0.7097], ["O", 0.6408, 0.0978, 0.9134], ["O", 0.0075, 0.6222, 0.3334], ["Ti", 0.6704, 0.8019, 0.0277], ["O", 0.4785, 0.679, 0.8384], ["O", 0.2669, 0.4907, 0.4757], ["Tb", 0.111, 0.6156, 0.5138], ["O", 0.9886, 0.8307, 0.7644], ["O", 0.0402, 0.2951, 0.2688], ["O", 0.2444, 0.4687, 0.2203], ["Ti", 0.9863, 0.9497, 0.402], ["O", 0.2837, 0.2074, 0.337], ["O", 0.1154, 0.0831, 0.173], ["Tb", 0.7237, 0.276, 0.9478], ["Ti", 0.3452, 0.0802, 0.7334], ["O", 0.7705, 0.1646, 0.1186], ["O", 0.4044, 0.7389, 0.6036], ["O", 0.2739, 0.71, 0.3864], ["O", 0.3993, 0.6528, 0.2031], ["O", 0.3737, 0.0079, 0.101], ["O", 0.7291, 0.6471, 0.09], ["Tb", 0.851, 0.4852, 0.7173], ["O", 0.7222, 0.4013, 0.5975], ["Ti", 0.8525, 0.6036, 0.3894], ["O", 0.3061, 0.1822, 0.6087], ["Tb", 0.354, 0.8489, 0.221], ["O", 0.4833, 0.5181, 0.6724], ["Tb", 0.0977, 0.4055, 0.1002], ["Ti", 0.291, 0.8316, 0.4995], ["Ti", 0.6485, 0.39, 0.459], ["Ti", 0.037, 0.7319, 0.1776], ["O", 0.2514, 0.7678, 0.8541], ["Tb", 0.5978, 0.6318, 0.2544], ["O", 0.7123, 0.4807, 0.9093], ["O", 0.7442, 0.2607, 0.4189], ["Ti", 0.5628, 0.6458, 0.5966], ["Ti", 0.8377, 0.5477, 0.013], ["Tb", 0.2274, 0.109, 0.0021], ["Ti", 0.3807, 0.8041, 0.7646], ["O", 0.9021, 0.0758, 0.3244], ["O", 0.3068, 0.3871, 0.79], ["O", 0.5127, 0.0804, 0.6679], ["O", 0.1858, 0.7511, 0.1118], ["O", 0.8747, 0.3922, 0.0708], ["O", 0.5134, 0.2992, 0.4944], ["O", 0.9016, 0.6084, 0.8697], ["O", 0.5504, 0.3451, 0.8213], ["O", 0.0121, 0.864, 0.2712], ["O", 0.5158, 0.7853, 0.0683], ["Ti", 0.1595, 0.4388, 0.8242], ["Tb", 0.4529, 0.1096, 0.4558], ["O", 0.1796, 0.0678, 0.8079], ["O", 0.4489, 0.9317, 0.8297], ["Ti", 0.3307, 0.5491, 0.3242], ["O", 0.5399, 0.8152, 0.3209], ["O", 0.6468, 0.013, 0.4393], ["O", 0.0866, 0.3089, 0.8965], ["O", 0.8985, 0.603, 0.5468], ["O", 0.1775, 0.5413, 0.9451], ["O", 0.4823, 0.4641, 0.3109], ["O", 0.6854, 0.8447, 0.8686], ["O", 0.1228, 0.8133, 0.5275], ["O", 0.8592, 0.2946, 0.8024], ["O", 0.6421, 0.7989, 0.5654], ["O", 0.7624, 0.4817, 0.3224], ["O", 0.6859, 0.6201, 0.7166], ["O", 0.9517, 0.8176, 0.0543], ["O", 0.3828, 0.1651, 0.8733], ["O", 0.6041, 0.5825, 0.4605], ["O", 0.0754, 0.5016, 0.692], ["Tb", 0.3561, 0.6474, 0.0033], ["Tb", 0.0606, 0.7235, 0.9171], ["O", 0.7713, 0.7403, 0.3414], ["O", 0.7184, 0.9201, 0.1208], ["O", 0.3428, 0.9448, 0.3957], ["O", 0.9937, 0.5893, 0.0943], ["Tb", 0.9081, 0.0061, 0.1211], ["O", 0.8848, 0.9179, 0.5259], ["Tb", 0.5717, 0.0717, 0.115], ["Tb", 0.8385, 0.2812, 0.2525], ["Ti", 0.9885, 0.1883, 0.8173], ["Tb", 0.0872, 0.965, 0.664], ["O", 0.9658, 0.0926, 0.9455], ["O", 0.5346, 0.2689, 0.0548], ["O", 0.4554, 0.4847, 0.9656], ["O", 0.1067, 0.0498, 0.4517], ["Tb", 0.4093, 0.3088, 0.2129], ["O", 0.7435, 0.9965, 0.7025], ["O", 0.2946, 0.9309, 0.6473], ["Ti", 0.4247, 0.3127, 0.9273], ["Ti", 0.6656, 0.8588, 0.4146], ["O", 0.2829, 0.2949, 0.0494]]}, "run_times": ["r²SCAN and HSE06 on the channel's crystal in our DFT code (4 atoms): 11 s on 16 vCPUs (Intel Xeon).", "melt, quench and vibrations of the glass with PET-MAD, 6 runs (99 atoms): 1,045 to 2,031 s each on 4 vCPUs (AMD EPYC, Intel Xeon).", "r²SCAN relaxation of the glass in our DFT code, 6 runs (99 atoms): 206 to 1,854 s each on 16 vCPUs (Intel Xeon).", "levels of the glass in our DFT code, once with HSE06 and twice with dielectric-dependent PBE0, 6 runs (99 atoms): 380 to 604 s each on 16 vCPUs (Intel Xeon).", "melt and quench of the insulator on the channel with PET-MAD, 10 runs (287 atoms): 563 to 1,709 s each on 16 vCPUs (AMD EPYC, Intel Xeon).", "r²SCAN relaxation of the stack in our DFT code, 10 runs (377 atoms): 482 to 1,513 s each on 16 vCPUs (Intel Xeon)."]}